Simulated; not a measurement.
{"material": "amorphous SiO₂/largely crystalline HfO₂ with an oxide layer of 75% Ge and 25% Be", "family": "dipole layers between amorphous silica and largely crystalline hafnia", "design": {"dopant": "Ge", "codopant": "Be", "share": 25}, "added_cations_1e14_per_cm2": {"Be": 1.81, "Ge": 5.44}, "method": "Learned potentials made this structure. NEP89 quenched the two films, and PET-MAD relaxed them, and then, with every mass set to 25 u, melted the middle of the stack at 5000 K, held it at 3200 K for 4.5 ps, cooled it to 1400 K in 9 ps and then to 100 K, and relaxed it. r²SCAN at 500 eV (PAW, Γ point, dipole correction) then relaxed it for up to 12 steps, towards 0.12 eV/Å. Atoms tagged 0 stayed where the potentials put them, and those tagged 2 moved as one body. The undoped stacks' and crystalline oxides' values were calculated beforehand in the DFT code, with the same PAW files. A threshold shift is the vacuum step of a blank, which is the same stack with a layer of HfO₂, less this stack's.", "check_against_measurements": "This method missed its check: for six elements, differences between mean shifts were 0.32 V off, where 0.25 was allowed and predicting no change gives 0.44. That supports a large change's direction, and not its size. The other quantities are unchecked. No measured shift was compared for Be. No measured shift was compared for Ge.", "limits": "There is no silicon channel, gate metal or fixed charge, and the layer was put at the interface by hand. The potentials have no explicit long-range electrostatics. PET-MAD's energies favour large dipoles more than r²SCAN's do, so it probably exaggerates differences between layers. The slab's free faces can set its gap. The melt's height is fixed by an assumed volume for each oxide, which the added thickness mostly repeats.", "note": "This is one small glass. Its step scatters from glass to glass by 0.6 to 1.2 V, depending on the layer, so only the mean of many is a prediction. A state's shares are as the DFT code divides it among the atoms, and another division would give other shares.", "zero_of_the_shifts": "The blank only adds HfO₂ to HfO₂, which should shift nothing, yet its vacuum step lies 0.26 ± 0.05 V from that of the stack with no layer, for an unknown cause. So the zero of these shifts is unsure by about that much, and those from the blank were mostly more negative than the measured ones. This layer's mean shift is negative from the blank and positive from the stack with no layer, so the calculation doesn't show which way it moves a threshold.", "threshold_shift_of_all_cells_V": {"mean": -0.013, "standard_error": 0.083, "cells": 125, "mean_from_the_stack_with_no_layer": 0.26}, "r2SCAN": {"vacuum_step_hafnia_less_silica_eV": -1.25, "slab_gap_eV": 4.142, "highest_filled_state_shares": {"Si": 0.0, "O": 0.94, "Hf": 0.04, "Ge": 0.01, "Be": 0.01}, "lowest_empty_state_shares": {"Si": 0.01, "O": 0.52, "Hf": 0.35, "Ge": 0.12, "Be": 0.01}, "threshold_shift_V": -0.142, "largest_force_left_eV_per_angstrom": 0.104, "dopants": {"Be": {"effective_coordination_number": 2.95, "oxygen_bond_angstrom": 1.532, "share_of_its_oxygens_on_Si": 0.0, "share_of_its_oxygens_on_Hf": 0.67}, "Ge": {"effective_coordination_number": 3.96, "oxygen_bond_angstrom": 1.755, "share_of_its_oxygens_on_Si": 0.2, "share_of_its_oxygens_on_Hf": 0.5}}, "Si_O_Si_bridges": 45, "oxygens_on_one_Si": 6, "O_O_bonds": 0}, "structure_from_the_learned_potentials": {"cell_angstrom": [10.5, 10.5, 29.0], "elements": "Si O O O O O O O O O Si Si O Si O O O O O Si O O Si Si Si O O Si O O O O O Si Si Si Si O O O Si O Si O O Si O Si O O O O O O O Si Si O O Si O Si Si O O Si O O O O O Si Hf Hf O Hf Hf O O O Hf O Hf O O O O O O O O O O O Hf Hf O O O O O O O O O O O Hf O O O Hf O Hf Hf O Hf O O Hf O Hf Hf O O Hf O O Hf O O Hf Hf O Hf O O O Hf O Hf O O Hf Ge O O O O O Be O Ge O O Ge Ge O Ge O O O O Ge Be O", "tags": "0100100000001111101000011001101000111101010101101010101100100110000111101112121222122222222111221122211212211212121112121222111221112121111212211111111111111111111111", "positions_angstrom": [[1.001, 0.464, 6.401], [0.645, 9.016, 10.234], [0.733, 9.462, 5.775], [10.414, 1.648, 6.06], [2.675, 8.201, 11.589], [9.079, 9.995, 8.739], [3.467, 5.588, 7.614], [7.79, 6.24, 5.413], [2.524, 7.428, 5.788], [0.857, 7.606, 7.726], [3.625, 1.691, 6.865], [9.263, 5.832, 5.996], [4.008, 1.622, 16.196], [3.998, 9.108, 11.522], [4.332, 2.084, 13.486], [7.318, 3.935, 12.576], [7.245, 6.544, 11.851], [1.061, 4.887, 7.963], [0.748, 9.49, 13.047], [0.24, 6.236, 8.356], [2.949, 3.075, 7.352], [9.174, 3.035, 8.093], [0.988, 7.881, 6.124], [7.862, 5.09, 11.548], [1.887, 3.627, 10.946], [4.939, 6.402, 5.465], [7.831, 2.153, 6.035], [9.855, 2.205, 10.833], [0.141, 6.248, 9.94], [4.55, 7.909, 7.546], [4.803, 1.542, 10.651], [6.599, 3.22, 8.093], [0.977, 0.293, 8.007], [2.572, 4.368, 8.226], [3.687, 2.597, 14.916], [0.097, 10.23, 9.285], [0.276, 5.825, 11.497], [7.428, 8.951, 10.585], [10.41, 6.859, 5.404], [8.887, 9.57, 18.317], [3.802, 6.824, 6.58], [8.328, 2.34, 10.276], [9.294, 2.764, 6.469], [7.704, 4.744, 9.954], [5.089, 1.95, 6.197], [6.451, 7.75, 11.129], [2.892, 4.088, 9.768], [7.906, 3.385, 9.07], [0.434, 3.297, 10.293], [3.947, 0.714, 8.098], [3.606, 10.453, 12.327], [9.305, 6.053, 7.62], [0.029, 0.835, 10.43], [6.349, 5.993, 7.575], [1.575, 4.927, 11.862], [3.869, 1.52, 12.036], [7.565, 9.588, 9.069], [6.233, 4.165, 5.638], [0.354, 7.221, 12.253], [6.339, 5.727, 5.969], [6.504, 0.295, 8.843], [4.934, 0.466, 9.38], [1.094, 8.559, 11.741], [2.498, 0.951, 5.954], [7.126, 8.416, 8.05], [6.422, 2.822, 6.506], [9.533, 4.225, 5.744], [9.432, 5.077, 11.954], [5.698, 7.093, 9.849], [2.519, 2.362, 11.695], [4.404, 9.564, 10.007], [5.906, 7.376, 8.28], [1.755, 2.964, 19.459], [9.001, 3.397, 19.345], [5.734, 1.544, 18.474], [8.821, 7.117, 23.168], [5.313, 8.182, 19.524], [1.817, 8.372, 21.583], [3.557, 9.666, 19.963], [1.82, 0.397, 21.778], [3.57, 9.784, 22.067], [5.32, 8.372, 21.585], [5.532, 5.042, 16.057], [0.073, 5.968, 23.591], [3.57, 3.161, 23.538], [8.82, 5.645, 21.782], [0.07, 8.407, 23.54], [5.318, 3.121, 21.582], [7.066, 3.16, 23.538], [7.069, 8.41, 23.543], [3.571, 0.721, 23.592], [2.368, 7.802, 14.898], [3.45, 4.367, 19.981], [6.733, 3.54, 16.201], [3.57, 4.532, 22.067], [0.07, 9.782, 22.07], [3.618, 7.057, 19.568], [7.057, 8.325, 17.329], [0.071, 3.159, 23.536], [7.069, 0.72, 23.596], [1.82, 3.122, 21.582], [6.973, 9.504, 19.982], [1.919, 4.046, 17.839], [3.571, 5.97, 23.594], [10.138, 1.206, 16.304], [8.819, 8.372, 21.585], [5.322, 0.396, 21.778], [10.241, 0.482, 18.335], [2.011, 2.65, 14.956], [5.319, 5.646, 21.778], [4.943, 8.88, 15.433], [7.07, 9.783, 22.072], [4.939, 4.559, 17.963], [1.822, 7.117, 23.165], [5.243, 3.211, 19.444], [9.224, 3.592, 14.869], [7.02, 10.423, 18.058], [8.819, 0.396, 21.782], [6.582, 6.498, 15.254], [5.321, 1.868, 23.165], [0.123, 4.394, 19.977], [8.82, 1.868, 23.167], [5.32, 7.118, 23.168], [7.068, 5.971, 23.592], [8.409, 1.593, 18.321], [3.853, 0.632, 17.949], [1.72, 1.202, 17.734], [0.071, 0.72, 23.592], [1.821, 1.869, 23.165], [0.034, 5.753, 15.789], [0.446, 9.579, 19.74], [2.083, 8.46, 19.382], [7.069, 4.533, 22.067], [1.565, 6.958, 17.988], [0.071, 4.533, 22.066], [3.5, 1.915, 19.471], [7.11, 3.969, 19.87], [4.153, 4.13, 15.041], [8.41, 7.926, 19.433], [1.823, 5.647, 21.775], [8.215, 2.325, 16.252], [3.566, 8.411, 23.537], [8.819, 3.122, 21.583], [3.124, 5.522, 18.261], [1.349, 1.396, 15.945], [9.489, 6.826, 18.261], [0.003, 1.902, 19.668], [9.271, 3.833, 17.377], [6.788, 6.878, 19.63], [9.812, 2.285, 12.44], [7.445, 0.132, 14.726], [7.191, 0.53, 16.206], [0.1, 6.996, 16.932], [1.925, 10.451, 15.2], [2.788, 9.187, 17.471], [3.538, 8.183, 16.156], [1.094, 8.999, 14.711], [10.485, 8.56, 16.041], [6.612, 8.204, 15.61], [7.478, 9.158, 14.453], [5.297, 8.333, 12.11], [5.156, 9.611, 18.072], [7.821, 1.569, 14.196], [8.526, 2.942, 13.391], [9.767, 4.509, 16.036], [4.085, 6.61, 16.763]]}, "structure_after_r2SCAN": {"cell_angstrom": [10.5, 10.5, 29.0], "elements": "Si O O O O O O O O O Si Si O Si O O O O O Si O O Si Si Si O O Si O O O O O Si Si Si Si O O O Si O Si O O Si O Si O O O O O O O Si Si O O Si O Si Si O O Si O O O O O Si Hf Hf O Hf Hf O O O Hf O Hf O O O O O O O O O O O Hf Hf O O O O O O O O O O O Hf O O O Hf O Hf Hf O Hf O O Hf O Hf Hf O O Hf O O Hf O O Hf Hf O Hf O O O Hf O Hf O O Hf Ge O O O O O Be O Ge O O Ge Ge O Ge O O O O Ge Be O", "tags": "0100100000001111101000011001101000111101010101101010101100100110000111101112121222122222222111221122211212211212121112121222111221112121111212211111111111111111111111", "positions_angstrom": [[1.001, 0.464, 6.401], [0.669, 9.026, 10.19], [0.733, 9.462, 5.775], [10.414, 1.648, 6.06], [2.693, 8.377, 11.65], [9.079, 9.995, 8.739], [3.467, 5.588, 7.614], [7.79, 6.24, 5.413], [2.524, 7.428, 5.788], [0.857, 7.606, 7.726], [3.625, 1.691, 6.865], [9.263, 5.832, 5.996], [4.04, 2.119, 16.029], [4.04, 9.238, 11.594], [4.353, 2.433, 13.334], [7.326, 4.054, 12.45], [7.281, 6.64, 11.804], [1.061, 4.887, 7.963], [0.647, 9.677, 12.906], [0.24, 6.236, 8.356], [2.949, 3.075, 7.352], [9.174, 3.035, 8.093], [0.988, 7.881, 6.124], [7.875, 5.202, 11.445], [1.87, 3.641, 10.908], [4.939, 6.402, 5.465], [7.831, 2.153, 6.035], [9.884, 2.244, 10.79], [0.16, 6.285, 9.939], [4.55, 7.909, 7.546], [4.818, 1.643, 10.589], [6.599, 3.22, 8.093], [0.977, 0.293, 8.007], [2.572, 4.368, 8.226], [3.729, 3.061, 14.729], [0.094, 10.24, 9.276], [0.316, 5.893, 11.498], [7.419, 9.001, 10.587], [10.41, 6.859, 5.404], [8.906, 10.162, 18.142], [3.802, 6.824, 6.58], [8.332, 2.374, 10.292], [9.294, 2.764, 6.469], [7.751, 4.802, 9.87], [5.089, 1.95, 6.197], [6.431, 7.82, 11.125], [2.908, 4.133, 9.77], [7.906, 3.385, 9.07], [0.448, 3.315, 10.186], [3.947, 0.714, 8.098], [3.764, 10.605, 12.404], [9.305, 6.053, 7.62], [0.004, 0.842, 10.424], [6.349, 5.993, 7.575], [1.558, 4.92, 11.854], [3.907, 1.661, 11.988], [7.565, 9.588, 9.069], [6.233, 4.165, 5.638], [0.434, 7.285, 12.25], [6.339, 5.727, 5.969], [6.504, 0.295, 8.843], [4.945, 0.512, 9.377], [1.099, 8.655, 11.721], [2.498, 0.951, 5.954], [7.126, 8.416, 8.05], [6.422, 2.822, 6.506], [9.533, 4.225, 5.744], [9.439, 5.166, 11.918], [5.682, 7.137, 9.854], [2.476, 2.337, 11.608], [4.422, 9.64, 10.062], [5.906, 7.376, 8.28], [1.768, 3.582, 19.278], [9.018, 4.001, 19.148], [5.744, 2.126, 18.335], [8.838, 7.74, 22.974], [5.349, 8.747, 19.334], [1.834, 8.995, 21.389], [3.559, 10.294, 19.752], [1.837, 1.02, 21.584], [3.586, 10.407, 21.873], [5.336, 8.995, 21.391], [5.544, 5.545, 15.851], [0.09, 6.591, 23.397], [3.586, 3.784, 23.344], [8.837, 6.268, 21.588], [0.087, 9.03, 23.346], [5.335, 3.744, 21.388], [7.083, 3.783, 23.344], [7.086, 9.033, 23.349], [3.588, 1.344, 23.398], [2.429, 8.349, 14.762], [3.472, 4.986, 19.791], [6.778, 4.086, 16.02], [3.587, 5.156, 21.873], [0.087, 10.405, 21.876], [3.635, 7.663, 19.386], [7.06, 8.838, 17.296], [0.087, 3.782, 23.342], [7.086, 1.343, 23.402], [1.837, 3.745, 21.388], [6.98, 10.079, 19.811], [1.944, 4.643, 17.647], [3.587, 6.593, 23.4], [10.151, 1.747, 16.151], [8.836, 8.995, 21.391], [5.339, 1.019, 21.584], [10.26, 1.065, 18.173], [2.061, 3.174, 14.787], [5.336, 6.27, 21.584], [5.047, 9.396, 15.258], [7.086, 10.406, 21.878], [4.935, 5.09, 17.74], [1.838, 7.74, 22.971], [5.258, 3.804, 19.262], [9.317, 4.054, 14.689], [7.029, 11.023, 17.939], [8.836, 1.019, 21.588], [6.666, 7.003, 15.162], [5.337, 2.49, 22.971], [0.137, 5.009, 19.78], [8.836, 2.491, 22.973], [5.336, 7.74, 22.974], [7.085, 6.594, 23.398], [8.413, 2.178, 18.173], [3.867, 1.196, 17.822], [1.749, 1.727, 17.531], [0.087, 1.343, 23.398], [1.838, 2.492, 22.971], [0.041, 6.294, 15.602], [0.481, 10.183, 19.56], [2.105, 9.055, 19.189], [7.085, 5.156, 21.873], [1.585, 7.526, 17.823], [0.088, 5.156, 21.872], [3.505, 2.535, 19.292], [7.124, 4.558, 19.669], [4.246, 4.585, 14.764], [8.41, 8.496, 19.217], [1.839, 6.27, 21.581], [8.234, 2.846, 16.096], [3.583, 9.034, 23.343], [8.836, 3.745, 21.389], [3.153, 6.112, 18.079], [1.357, 1.923, 15.754], [9.514, 7.358, 18.117], [0.031, 2.513, 19.476], [9.31, 4.386, 17.182], [6.808, 7.442, 19.527], [9.93, 2.448, 12.385], [7.541, 0.581, 14.655], [7.177, 1.046, 16.082], [0.119, 7.503, 16.783], [1.846, 11.012, 14.89], [2.819, 9.762, 17.262], [3.618, 8.756, 15.987], [1.095, 9.474, 14.591], [10.517, 9.087, 15.94], [6.692, 8.699, 15.538], [7.632, 9.608, 14.408], [5.308, 8.387, 12.141], [5.177, 10.183, 17.886], [7.94, 1.971, 14.115], [8.682, 3.274, 13.254], [9.813, 5.021, 15.837], [4.132, 7.164, 16.584]]}, "run_times": ["melt and quench of 2 cells with the learned potential PET-MAD, 64 runs (166 atoms): 2,776 to 7,722 s each on 4 vCPUs (AMD EPYC, Intel Xeon).", "r²SCAN relaxation, 128 runs (166 atoms): 108 to 814 s each on 16 vCPUs (AMD EPYC, Intel Xeon).", "HSE06 single point, 4 runs (166 atoms): 473 to 689 s each on 16 vCPUs (AMD EPYC)."]}